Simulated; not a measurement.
{"formula": "CeAgVO5", "space_group": "C2/c", "property": "electric field gradients and quadrupole couplings", "method": {"name": "r²SCAN", "program": "dft", "known_error": "In our tests on 74 crystals, 83 quadrupole couplings of various elements lay typically 10% from the measured ones, and within 25% four times in five, though small ones can be far off."}, "notes": ["The gradients are for atoms at rest. Vzz is the tensor's principal value of largest size. A coupling is the size of eQVzz/h, for the isotope's tabulated quadrupole moment Q (Stone, IAEA, INDC(NDS)-0833, 2021). A site's number counts its element's sites in the structure's order.", "Spin–orbit coupling is left out, which can move the gradients at and beside Ce. In our tests it moved some heavy elements' by next to nothing, and Bi's in Bi₂Se₃ by over half.", "The remaining notes are on the crystal's structure and ground state.", "r²SCAN puts Cu's and Ag's filled d levels too high, so such a compound's gap is typically 0.8 to 1.5 eV too narrow, and can close."], "caution": "Some of these results are doubtful; see the notes after them.", "structure": {"cell": {"a": 8.134, "b": 9.016, "c": 8.131, "beta": 116.92}, "sites": [["Ag", "4e", 0, 0.3184, 0.25], ["Ce", "4a", 0, 0, 0], ["V", "4e", 0, 0.6475, 0.25], ["O", "4e", 0, 0.0777, 0.25], ["O", "8f", 0.0398, 0.2435, 0.601], ["O", "8f", 0.1876, 0.4654, 0.871]], "relaxed_in": "r²SCAN", "starting_structure": "a calculated one from the Alexandria database"}, "values": {"sites": {"Ag": {"Vzz_1e21_V_per_m2": -11.3, "asymmetry": 0.58}, "Ce": {"Vzz_1e21_V_per_m2": -11.3, "asymmetry": 0.53}, "V": {"Vzz_1e21_V_per_m2": -0.93, "asymmetry": 0.53, "Vzz_axis": "at 35° to its shortest bond (to O)", "isotope": "51V", "quadrupole_coupling_size_MHz": 1.17, "highest_NQR_line_MHz": 0.243}, "O1": {"Vzz_1e21_V_per_m2": 3.58, "asymmetry": 0.85, "isotope": "17O", "quadrupole_coupling_size_MHz": 2.22, "highest_NQR_line_MHz": 0.602}, "O2": {"Vzz_1e21_V_per_m2": 1.79, "asymmetry": 0.15, "isotope": "17O", "quadrupole_coupling_size_MHz": 1.11, "highest_NQR_line_MHz": 0.331}, "O3": {"Vzz_1e21_V_per_m2": -2.92, "asymmetry": 0.12, "isotope": "17O", "quadrupole_coupling_size_MHz": 1.81, "highest_NQR_line_MHz": 0.54}}}, "ground_state": {"method": "r²SCAN", "program": "dft", "energy_above_hull_meV_per_atom": 61, "magnetic_order": "none"}, "notes_on_the_results": {"notes": ["By Löwdin's projections, V's d orbitals hold 3.27 electrons, and dxy + dx²−y² − (dxz + dyz)/2 − dz² is −0.04, with z along the axis of Vzz. These counts move charge from anions to cations, so they compare only between sites with like neighbours, and to about 0.03 electron. A positive imbalance makes Vzz more positive, but uneven p orbitals, which aren't counted, often outweigh it.", "Where the asymmetry is near 1, Vzz's sign and axis say little."]}, "run_times": {"this_property": ["r²SCAN single point with electric field gradients (16 atoms, 144 k-points): 10 s on 16 vCPUs (AMD EPYC).", "r²SCAN single point (16 atoms, 144 k-points): 21 s on 16 vCPUs (Intel Xeon).", "Together these used 8.3 vCPU-minutes."]}}